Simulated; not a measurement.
{"formula": "Ba2RhRuO6", "space_group": "C2/m", "property": "magnetic ground state among collinear orders", "method": {"name": "r²SCAN", "program": "dft", "known_error": "On oxides and halides that come out as metals without a U in our tests, it told rightly whether a magnet has a net moment or is an antiferromagnet in 25 of 44, and gave moments to 32 of 38 that have no magnetic order. Its competing phases and elements may have used any of our builds. Put on one zero, their energies agreed within 0.13 meV per atom in nine of ten, but about one magnetic run in fifty ended in another state."}, "notes": ["The moments are spins alone, and a site's is that within a sphere whose radius is about 0.4 of its atom's shortest bond. That holds only a third to three quarters of a 4d or 5d ion's spin.", "A label such as O1 counts that element's sites, in the structure's order.", "The polarisation is averaged over about 0.1 eV.", "Without a U, r²SCAN can turn an insulating oxide or halide with moments into a metal.", "r²SCAN can give a metal moments that are too large, or that the real one lacks, and can choose the wrong order."], "caution": "Some of these results are doubtful; see the notes after them.", "structure": {"cell": {"a": 9.84, "b": 5.678, "c": 5.701, "beta": 125.38}, "sites": [["Ba", "4i", 0.2502, 0, 0.7501], ["Rh", "2a", 0, 0, 0], ["Ru", "2d", 0, 0.5, 0.5], ["O", "4i", 0.2551, 0, 0.2295], ["O", "8j", 0.0134, 0.2548, 0.2687]], "relaxed_in": "r²SCAN", "starting_structure": "a calculated one from the Alexandria database"}, "values": {"magnetic_order": "ferromagnetic", "kind_of_order_is_decided_in_this_method": true, "net_moment_μB_per_formula_unit": 3.0, "magnetisation_T": 0.27, "site_moments_μB": {"Rh": 0.22, "Ru": 1.43, "O1": 0.13, "O2": 0.13}, "spin_polarisation_at_fermi_level_percent": 67, "whole_band_gap_of_the_insulating_spin_eV": 0.18, "list_of_orders": [{"order": "parallel spins", "energy_meV_per_magnetic_atom": 0}, {"order": "spins opposed in 3/5 of the Ru–Ru pairs at 5.68 Å and all at 5.70 Å", "energy_meV_per_magnetic_atom": 18.2}, {"order": "spins opposed in half of the Ru–Ru pairs at 5.68 Å and half at 5.70 Å", "energy_meV_per_magnetic_atom": 23}, {"order": "spins opposed in 2/5 of the Ru–Ru pairs at 5.68 Å and all at 5.70 Å", "energy_meV_per_magnetic_atom": 26}]}, "ground_state": {"method": "r²SCAN", "program": "dft", "energy_above_hull_meV_per_atom": 45}, "notes_on_the_results": {"notes": ["By their coarse meshes of k-points, the list's energies can be several meV off.", "The pairs that O bridges at over 140° are Rh–O–Ru at 4.02 Å (172 to 174°).", "This is the lowest state found from 11 collinear starts. The list's distances and energies, per Ru, are from rougher runs with fewer k-points, on the structure relaxed from parallel spins. With the two compared states relaxed and with the full k-points, the best other state lies 17.5 meV per Ru higher. The list leaves out further states, from +27 up.", "It is a half-metal, with its gap in the minority spin. The polarisation's average reaches an edge of that gap, so the polarisation isn't a half-metal's 100% in the other spin, and the crystal may only be near one.", "The ground state leaves out spin–orbit coupling, which is strong on Ru, and can change or remove the moments, and with them the order and any gap."]}}